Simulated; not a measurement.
{"formula": "Mg5Rh6Ga", "space_group": "Immm", "property": "relaxed structure and formation energy", "method": {"name": "r²SCAN", "program": "dft", "known_error": "On alloys and other crystals with few anions or none in our tests, it missed measured formation enthalpies by 0.05 eV per atom and volumes by 1.5% on average. Its competing phases and elements may have used any of our builds. Put on one zero, their energies agreed within 0.13 meV per atom in nine of ten, but about one magnetic run in fifty ended in another state."}, "notes": ["A learned potential took the relaxation's first steps, and DFT finished it. No distortion of lower symmetry was looked for, except any that an order of spins or orbitals brings, so the crystal may be unstable against one.", "The hull is built from a list of measured and predicted phases of these elements, in the same method. Most of those were relaxed by a learned potential and then loosely by DFT, which in a few left the potential's cell as it was.", "In our tests the cohesive energies of 22 transition metals missed by 0.4 eV per atom on average, and a compound carries its elements' errors in proportion.", "The states at the Fermi level are averaged over about 0.1 eV.", "A label such as Mg1 counts that element's sites, in the structure's order.", "The formation energy is relative to hcp Mg, fcc Rh and α-Ga.", "Our list of phases has no other structure of this formula, so none was compared."], "values": {"formation_energy_eV_per_atom": -0.562, "energy_above_hull_meV_per_atom": 0, "cohesive_energy_eV_per_atom": 4.23, "band_gap_eV": 0.0, "states_at_fermi_level_per_eV_per_atom": 0.41, "unenhanced_sommerfeld_coefficient_mJ_per_K2_per_mol_of_atoms": 0.97, "density_g_per_cm3": 7.73, "volume_Å3_per_atom": 14.48, "magnetic_order": "none", "dimensions_of_bonding": 3, "is_polar": false, "nearest_neighbours_Å": {"Rh–Ga": 2.59, "Mg–Rh": 2.64}, "neighbours": {"Mg1": "8 Rh (4 at 2.64 and 4 at 2.71 Å), 4 Mg at 3.05 Å and 2 Ga at 3.08 Å", "Mg2": "8 Rh (4 at 2.64, 2 at 2.66 and 2 at 2.68 Å) and 4 Mg (2 at 3.04 and 2 at 3.08 Å)", "Mg3": "8 Rh (4 at 2.68, 2 at 2.69 and 2 at 2.70 Å) and 6 Mg (2 at 3.04, 2 at 3.05 and 2 at 3.08 Å)", "Rh1": "2 Ga at 2.61 Å, 6 Mg (2 at 2.66, 2 at 2.69 and 2 at 2.71 Å) and 5 Rh (1 at 2.92 and 4 at 3.03 Å)", "Rh2": "1 Ga at 2.59 Å, 7 Mg (3 at 2.64, 3 at 2.68 and 1 at 2.70 Å) and 3 Rh (1 at 3.00 and 2 at 3.03 Å)", "Ga": "8 Rh (4 at 2.59 and 4 at 2.61 Å) and 6 Mg (2 at 3.08 and 4 at 3.11 Å)"}, "lowest_mixture_of_other_formulas": [{"formula": "Mg3Rh4Ga", "space_group": "P4/mmm", "share_of_atoms": 0.667, "formation_energy_eV_per_atom": -0.605, "structure_is_from": "OQMD"}, {"formula": "MgRh", "space_group": "Pm-3m", "share_of_atoms": 0.333, "formation_energy_eV_per_atom": -0.467, "structure_is_from": "the Materials Project"}], "energy_above_that_mixture_meV_per_atom": -3}, "structure": {"cell": {"a": 4.34, "b": 6.151, "c": 13.014}, "sites": [["Mg", "2a", 0, 0, 0], ["Mg", "4i", 0, 0, 0.3287], ["Mg", "4j", 0.5, 0, 0.1652], ["Rh", "4h", 0, 0.2371, 0.5], ["Rh", "8l", 0, 0.2565, 0.1625], ["Ga", "2d", 0.5, 0, 0.5]], "relaxed_in": "r²SCAN", "before_relaxation": {"source": "a calculated one from the Alexandria database", "space_group": "Immm", "cell": {"a": 4.377, "b": 6.205, "c": 13.167}, "sites": [["Mg", "2a", 0, 0, 0], ["Mg", "4i", 0, 0, 0.3286], ["Mg", "4j", 0.5, 0, 0.1653], ["Rh", "4h", 0, 0.2373, 0.5], ["Rh", "8l", 0, 0.2563, 0.1626], ["Ga", "2d", 0.5, 0, 0.5]]}}, "notes_on_the_results": {"notes": ["The relaxed crystal is itself among the listed phases, one from Alexandria.", "No lower state came from starting with parallel spins."]}, "run_times": {"relaxation_and_ground_state": ["The learned potential PET-MAD, first guess at the structure, which DFT may not use (12 atoms): 13 s on 4 vCPUs (AMD EPYC).", "r²SCAN single point, 4 runs (12 atoms): from 10 s (192 k-points, light settings) to 19 s (192 k-points, spin-polarised, light settings) on 4 vCPUs (AMD EPYC), summing to 60 s.", "r²SCAN single point (12 atoms, 540 k-points): 10 s on 16 vCPUs (AMD EPYC).", "r²SCAN relaxation, 2 runs (12 atoms): 10 s (240 k-points, 5 steps) and 11 s (540 k-points, 6 steps) on 16 vCPUs (AMD EPYC).", "r²SCAN single point with band energies (12 atoms, 243 k-points, bands at 220 k-points): 15 s on 16 vCPUs (AMD EPYC).", "Together these used 17 vCPU-minutes."]}}